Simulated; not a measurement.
{"material": "amorphous C₆₆H₃₄ at 2.601 g/cm³", "family": "covalent amorphous films", "design": {"base": "C", "second": "H", "second_percent": 34, "third": null, "third_percent": 0, "fourth": null, "fourth_percent": 0, "packing": 97}, "nominal_atomic_percent": {"C": 66.0, "H": 34.0}, "method": "One cell of this glass, which learned potentials quenched from the melt and DFT then relaxed. One cell's values scatter about the glass's. Springs hindered gas molecules from forming while it was hot, and where there is Si they also hinder any O from bonding to C or H. The density is an input. So fast a quench leaves far more dangling bonds than a real film has, and the composition may really crystallise or unmix. VASP then calculated the cells in r²SCAN+rVV10 at one k-point, without spin. A cell counts as relaxed if no force is over 0.15 eV/Å. A learned potential proposes how the ions follow a strain or a field, and directions in which it slides are pinned. That can leave one cell's modulus a fifth too high. The moduli are Voigt's averages, an upper bound. Neighbours are counted within 0.4 Å of the sum of their covalent radii but not across four-membered rings, and their means are over the atoms other than hydrogen. The mean bond length averages each kind of bond's median, and leaves out bonds to hydrogen. The formation energy is from the elements' crystals and molecules, whose runs had their own cutoff and k-meshes, with no correction. The electrons' responses are plain r²SCAN's. The spectrum is of independent electrons on a finer mesh, with the empty bands raised by HSE06's shift. The index is at 633 nm, from ε∞ in a finite field, with that spectrum's dispersion. A defect's absorption can pull a cell's index below √ε∞.", "check_against_measurements": {"summary": "Against measurements on deposited films, at their measured densities, this method's mean error, and its root-mean-square error in a change, were: Young's modulus 15% high and 31% (9 cases, and 4 with no value); index 31% high and 76% (10 cases, and 7 with no value); dielectric constant κ 4% low and 23% (13 cases, and 1 with no value). Over amorphous materials of all sorts, they were 1% high and 2% for 50 bond lengths, and 1% high and 13% for 53 coordination numbers. The index did no better than predicting no change. No formation energy or thermal conductivity was compared.", "properties": {"Young's modulus": {"bar": "missed, with an error in a change of 31%, against a bar of 22% and 143% for predicting no change", "least_change_taken_as_resolved": "37%"}, "dielectric constant κ": {"bar": "missed, with an error in a change of 23%, against a bar of 15% and 40% for predicting no change", "least_change_taken_as_resolved": "27%"}, "mean bond length": {"bar": "missed, with an error in a change of 2.7% among films, against a bar of 2% and 22% for predicting no change", "least_change_taken_as_resolved": "4%"}, "mean coordination number": {"bar": "missed, with an error in a change of 13% (15% among films), against a bar of 10% and 69% for predicting no change", "least_change_taken_as_resolved": "17%"}}, "failed": {"refractive index": "an error in a change of 76%, against a bar of 3.5% and 18% for predicting no change"}}, "atoms_in_the_cell": {"C": 85, "H": 44}, "density_g_per_cm3": 2.601, "youngs_modulus_gpa": 428.271, "mean_coordination": 3.624, "mean_bond_length_angstrom": 1.484, "formation_energy_ev_per_atom": 0.332, "pressure_gpa": 30.888, "bulk_modulus_gpa": 286.704, "shear_modulus_gpa": 171.166, "failures": [], "structure_from_the_learned_potential": {"cubic_cell_side_angstrom": 8.794, "positions_angstrom": {"C": [[0.819, 1.582, 3.405], [2.958, 8.294, 2.215], [0.505, 0.125, 7.903], [2.813, 8.34, 8.029], [0.893, 2.337, 5.652], [3.304, 2.913, 1.639], [1.473, 3.55, 6.297], [1.174, 6.643, 4.428], [4.846, 4.14, 0.046], [7.376, 7.38, 7.923], [1.641, 8.076, 1.428], [3.764, 6.386, 3.793], [5.269, 5.335, 5.593], [6.111, 5.472, 3.409], [1.907, 1.32, 5.735], [7.094, 7.869, 6.551], [0.36, 8.278, 2.152], [8.114, 0.177, 1.276], [3.04, 1.989, 5.372], [2.221, 5.604, 8.35], [0.57, 8.37, 6.514], [5.69, 8.488, 4.129], [3.156, 7.904, 3.733], [0.476, 3.782, 2.062], [1.695, 0.005, 0.038], [5.109, 2.767, 8.293], [2.887, 8.291, 6.659], [0.245, 4.331, 0.665], [1.772, 8.666, 5.777], [5.934, 4.574, 4.517], [6.61, 2.458, 8.363], [6.156, 7.341, 8.644], [6.448, 0.45, 6.76], [8.007, 8.69, 8.568], [1.729, 8.038, 4.358], [7.275, 5.926, 1.453], [4.598, 5.248, 7.84], [0.281, 2.439, 4.454], [5.04, 6.222, 3.073], [7.158, 3.864, 5.04], [6.887, 0.922, 8.097], [7.264, 3.313, 7.311], [3.908, 7.962, 0.001], [2.769, 3.37, 5.461], [8.401, 4.426, 3.097], [4.049, 1.436, 4.586], [5.185, 7.165, 2.004], [6.211, 6.752, 1.066], [5.553, 8.412, 2.692], [0.683, 4.785, 5.946], [5.695, 5.252, 6.849], [2.565, 4.952, 0.812], [3.812, 4.22, 1.148], [6.193, 2.924, 1.973], [3.868, 5.6, 5.097], [1.846, 3.251, 7.771], [1.504, 5.808, 5.594], [2.858, 5.813, 6.102], [6.9, 0.614, 4.418], [6.962, 1.369, 5.73], [7.175, 4.907, 7.145], [3.858, 7.451, 1.359], [7.989, 3.31, 3.997], [8.094, 8.448, 4.376], [5.585, 1.98, 2.734], [8.015, 5.997, 7.953], [4.858, 2.31, 3.888], [1.54, 4.333, 8.723], [7.958, 4.907, 5.804], [0.501, 2.24, 2.072], [4.233, 8.772, 4.574], [8.244, 1.703, 1.194], [5.408, 0.758, 2.076], [7.036, 2.506, 0.972], [3.224, 5.484, 7.338], [5.073, 8.043, 8.16], [8.395, 5.685, 0.559], [8.294, 8.086, 5.805], [0.559, 0.056, 3.562], [4.783, 3.647, 4.231], [3.648, 4.16, 4.811], [5.042, 0.148, 6.981], [4.184, 8.242, 6.0], [6.664, 2.827, 5.999], [7.283, 5.317, 2.661]], "H": [[3.385, 6.489, 1.316], [3.197, 0.555, 2.144], [4.729, 2.726, 7.286], [0.351, 6.421, 0.812], [2.82, 3.02, 2.6], [6.138, 0.598, 8.789], [4.494, 1.03, 7.267], [0.498, 1.18, 7.615], [1.672, 7.026, 1.21], [7.793, 5.872, 5.34], [7.388, 2.696, 3.351], [1.903, 1.669, 3.494], [4.572, 7.241, 5.958], [0.14, 6.075, 7.403], [1.376, 2.002, 1.506], [7.025, 1.243, 3.56], [5.895, 3.935, 2.125], [6.41, 7.198, 6.065], [8.014, 1.335, 5.971], [8.35, 3.67, 0.183], [5.155, 0.787, 1.039], [1.666, 6.523, 8.319], [0.274, 5.013, 3.697], [5.932, 7.514, 4.51], [2.623, 2.542, 0.901], [4.547, 2.022, 0.042], [7.695, 7.584, 3.842], [1.979, 1.026, 0.302], [2.895, 2.984, 7.773], [0.117, 6.614, 4.295], [1.32, 2.359, 8.074], [4.046, 2.175, 1.763], [1.458, 4.042, 2.41], [4.698, 6.067, 8.519], [1.538, 6.12, 3.545], [5.596, 2.955, 6.041], [3.055, 5.813, 3.197], [8.318, 3.065, 7.29], [4.279, 4.74, 1.984], [2.082, 5.38, 1.675], [8.743, 7.292, 2.335], [5.787, 4.487, 0.463], [8.713, 1.849, 0.224], [7.179, 8.733, 1.723]]}}, "structure_relaxed_by_dft": {"cubic_cell_side_angstrom": 8.794, "positions_angstrom": {"C": [[0.8, 1.573, 3.42], [2.972, 8.302, 2.205], [0.503, 0.121, 7.889], [2.806, 8.368, 8.024], [0.884, 2.357, 5.664], [3.294, 2.852, 1.613], [1.469, 3.565, 6.318], [1.193, 6.646, 4.422], [4.836, 4.116, 0.045], [7.384, 7.383, 7.914], [1.651, 8.072, 1.42], [3.763, 6.401, 3.796], [5.278, 5.352, 5.616], [6.102, 5.483, 3.413], [1.901, 1.329, 5.735], [7.096, 7.87, 6.544], [0.369, 8.265, 2.148], [8.12, 0.148, 1.272], [3.04, 2.002, 5.366], [2.231, 5.604, 8.372], [0.572, 8.357, 6.505], [5.696, 8.508, 4.133], [3.167, 7.913, 3.724], [0.47, 3.77, 2.061], [1.687, 0.009, 0.036], [5.095, 2.751, 8.275], [2.878, 8.313, 6.651], [0.244, 4.328, 0.669], [1.767, 8.679, 5.756], [5.936, 4.59, 4.526], [6.61, 2.455, 8.343], [6.152, 7.338, 8.628], [6.453, 0.447, 6.748], [8.001, 8.691, 8.56], [1.732, 8.048, 4.348], [7.282, 5.936, 1.447], [4.601, 5.253, 7.873], [0.288, 2.455, 4.465], [5.041, 6.249, 3.077], [7.161, 3.883, 5.039], [6.879, 0.917, 8.1], [7.28, 3.31, 7.314], [3.903, 7.968, 8.78], [2.777, 3.377, 5.489], [8.394, 4.434, 3.088], [4.025, 1.448, 4.562], [5.204, 7.186, 1.999], [6.213, 6.744, 1.045], [5.58, 8.432, 2.691], [0.688, 4.793, 5.934], [5.703, 5.267, 6.875], [2.566, 4.935, 0.832], [3.799, 4.182, 1.166], [6.186, 2.95, 1.971], [3.877, 5.606, 5.11], [1.833, 3.246, 7.792], [1.517, 5.818, 5.591], [2.866, 5.829, 6.114], [6.922, 0.619, 4.424], [6.981, 1.378, 5.735], [7.192, 4.908, 7.152], [3.87, 7.454, 1.357], [7.999, 3.337, 3.999], [8.097, 8.427, 4.369], [5.615, 2.011, 2.765], [8.022, 6.0, 7.955], [4.86, 2.324, 3.897], [1.544, 4.335, 8.739], [7.958, 4.923, 5.805], [0.473, 2.232, 2.084], [4.232, 8.781, 4.56], [8.222, 1.677, 1.2], [5.425, 0.788, 2.087], [7.003, 2.476, 0.971], [3.229, 5.498, 7.353], [5.066, 8.061, 8.149], [8.402, 5.687, 0.561], [8.3, 8.068, 5.793], [0.566, 0.047, 3.556], [4.792, 3.652, 4.256], [3.657, 4.171, 4.839], [5.042, 0.159, 6.951], [4.186, 8.257, 5.982], [6.679, 2.838, 6.0], [7.283, 5.338, 2.658]], "H": [[3.406, 6.489, 1.324], [3.213, 0.566, 2.138], [4.697, 2.724, 7.268], [0.356, 6.426, 0.817], [2.816, 2.925, 2.581], [6.128, 0.595, 8.79], [4.503, 1.047, 7.233], [0.515, 1.175, 7.594], [1.692, 7.023, 1.198], [7.792, 5.893, 5.34], [7.401, 2.705, 3.372], [1.893, 1.666, 3.49], [4.563, 7.253, 5.943], [0.149, 6.08, 7.405], [1.355, 1.966, 1.533], [7.083, 1.242, 3.571], [5.841, 3.953, 2.064], [6.417, 7.188, 6.068], [8.024, 1.338, 5.983], [8.348, 3.679, 0.175], [5.151, 0.832, 1.059], [1.669, 6.52, 8.341], [0.267, 5.037, 3.677], [5.931, 7.533, 4.523], [2.606, 2.503, 0.868], [4.542, 1.995, 0.023], [7.68, 7.571, 3.831], [1.943, 1.037, 0.302], [2.882, 2.967, 7.799], [0.136, 6.606, 4.291], [1.291, 2.363, 8.099], [4.038, 2.106, 1.689], [1.464, 4.016, 2.403], [4.693, 6.034, 8.596], [1.55, 6.117, 3.535], [5.612, 2.955, 6.069], [3.061, 5.816, 3.198], [8.334, 3.047, 7.289], [4.264, 4.685, 2.011], [2.092, 5.371, 1.701], [8.755, 7.276, 2.344], [5.786, 4.445, 0.456], [8.7, 1.849, 0.238], [7.185, 8.707, 1.729]]}}, "run_times": ["melt and quenches on learned NEPs in LAMMPS, and an anneal on PET-MAD-S 1.6, 6 runs (129 to 130 atoms): 7,698 to 14,787 s each on 4 vCPUs (AMD EPYC).", "r²SCAN+rVV10 relaxation in VASP, 6 runs (129 to 130 atoms): 294 to 1,350 s each on 16 vCPUs (AMD EPYC).", "r²SCAN response to a field in VASP, with no result, 2 runs: 50 to 119 s each on 16 vCPUs (Intel Xeon).", "r²SCAN+rVV10 elastic constants in VASP, 6 runs (129 to 130 atoms): 545 to 1,157 s each on 16 vCPUs (AMD EPYC, Intel Xeon).", "HSE06 levels in VASP, 4 runs (129 to 130 atoms): 54 to 416 s each on 16 vCPUs (AMD EPYC).", "r²SCAN optical spectrum in VASP, 4 runs (129 to 130 atoms): 257 to 823 s each on 16 vCPUs (AMD EPYC).", "r²SCAN response to a field in VASP, 2 runs (129 atoms): 884 to 887 s each on 16 vCPUs (AMD EPYC).", "r²SCAN+rVV10 force constants in VASP, 2 runs (129 atoms): 276 to 1,001 s each on 16 vCPUs (AMD EPYC, Intel Xeon).", "a step, with no result: 1,392 s on 16 vCPUs (Intel Xeon)."]}